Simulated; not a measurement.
{"material": "amorphous Ta₃₉Nb₃₁Hf₁₈Ge₁₂ oxide", "family": "optical oxide films and glasses", "design": {"base": "Ta", "second": "Ge", "second_percent": 12, "third": "Nb", "third_percent": 31, "fourth": "Hf", "fourth_percent": 18}, "nominal_atomic_percent": {"Ge": 3.58, "Hf": 5.37, "Nb": 9.25, "O": 70.15, "Ta": 11.64}, "method": "One cell of this glass, which learned potentials quenched from the melt and DFT then relaxed. One cell's values scatter about the glass's. Springs kept the hot anions from pairing. So fast a quench leaves more disorder than a real glass has, and the composition may really crystallise or unmix. VASP then calculated the cells in r²SCAN+rVV10 at one k-point, without spin. A cell counts as relaxed if no force is over 0.15 eV/Å. A learned potential proposes how the ions follow a strain or a field, and directions in which it slides are pinned. That can leave one cell's modulus a fifth too high. The moduli are Voigt's averages, an upper bound. Neighbours are counted within 1.32 times the cation's usual distance to its three nearest anions, and their means are over the cations. The mean bond length averages each kind of bond's median. The formation energy is from the elements' crystals and molecules, whose runs had their own cutoff and k-meshes, with no correction. The electrons' responses are plain r²SCAN's. The spectrum is of independent electrons on a finer mesh, with the empty bands raised by HSE06's shift. Tauc's line is fitted where α is 30,000 to 200,000 per cm, and no gap is given where it ends well below the cells' lowest transitions. The index is at 633 nm, from ε∞ in a finite field, with that spectrum's dispersion.", "check_against_measurements": {"summary": "Against measurements on dense films and bulk glasses of oxides and oxynitrides, this method's mean error, and its root-mean-square error in a change, were: density 1% low and 5% (45 cases); Young's modulus 18% low and 21% (29 cases); index 1% high and 3% (34 cases); dielectric constant κ 3% low and 37% (76 cases); Tauc gap 13% low and 23% (31 cases, and 1 with no value). Over amorphous materials of all sorts, they were 1% high and 2% for 50 bond lengths, and 1% high and 13% for 53 coordination numbers. No formation energy or thermal conductivity was compared.", "properties": {"density": {"bar": "met", "least_change_taken_as_resolved": "12%"}, "Young's modulus": {"bar": "missed, with an error in a change of 21% (23% among films), against a bar of 11% and 64% for predicting no change", "least_change_taken_as_resolved": "26%"}, "refractive index": {"bar": "missed, with an error in a change of 4.1% among films, against a bar of 3.5% and 19% for predicting no change", "least_change_taken_as_resolved": "7%"}, "dielectric constant κ": {"bar": "missed, with an error in a change of 37% (45% among films), against a bar of 15% and 90% for predicting no change", "least_change_taken_as_resolved": "57%"}, "Tauc gap": {"bar": "missed, with an error in a change of 23%, against a bar of 9% and 39% for predicting no change", "least_change_taken_as_resolved": "26%"}, "mean bond length": {"bar": "missed, with an error in a change of 2.7% among films, against a bar of 2% and 22% for predicting no change", "least_change_taken_as_resolved": "4%"}, "mean coordination number": {"bar": "missed, with an error in a change of 13% (15% among films), against a bar of 10% and 69% for predicting no change", "least_change_taken_as_resolved": "17%"}}}, "atoms_in_the_cell": {"Ge": 4, "Hf": 5, "Nb": 9, "O": 68, "Ta": 11}, "density_g_per_cm3": 6.234, "youngs_modulus_gpa": 83.164, "mean_coordination": 5.621, "mean_bond_length_angstrom": 1.979, "formation_energy_ev_per_atom": -2.894, "static_dielectric_constant": 16.194, "refractive_index": 2.054, "tauc_gap_ev": 4.356, "bulk_modulus_gpa": 68.631, "shear_modulus_gpa": 32.035, "electronic_dielectric_constant": 4.049, "hse06_gap_between_levels_at_gamma_ev": 4.313, "failures": [], "structure_from_the_learned_potential": {"cubic_cell_side_angstrom": 11.129, "positions_angstrom": {"Ge": [[10.17, 7.01, 5.306], [7.561, 1.184, 0.315], [0.311, 1.305, 0.038], [6.035, 1.838, 4.248]], "Hf": [[4.832, 9.174, 5.737], [9.524, 1.422, 2.978], [3.504, 10.886, 3.374], [3.817, 1.695, 10.968], [7.922, 9.007, 6.855]], "Nb": [[9.494, 4.255, 4.706], [8.979, 8.98, 0.525], [1.897, 8.025, 7.295], [0.003, 9.508, 9.051], [6.61, 3.634, 7.063], [4.733, 10.378, 8.594], [0.426, 3.1, 7.251], [0.552, 5.182, 2.649], [7.839, 9.088, 3.424]], "O": [[6.185, 9.972, 9.773], [1.588, 3.818, 8.604], [7.921, 4.468, 3.635], [5.39, 2.263, 5.848], [4.387, 5.996, 4.174], [1.895, 1.835, 10.784], [6.127, 9.964, 7.238], [5.667, 5.582, 1.726], [8.873, 10.63, 3.306], [7.94, 7.763, 10.734], [7.72, 7.33, 8.025], [1.101, 7.774, 8.949], [0.349, 5.724, 1.046], [3.896, 10.831, 10.278], [9.539, 9.235, 8.275], [3.301, 5.514, 10.287], [4.216, 3.381, 0.94], [9.274, 5.708, 6.029], [5.907, 5.921, 10.152], [1.577, 1.586, 6.788], [7.811, 2.264, 10.114], [8.098, 1.969, 1.768], [8.524, 10.815, 0.156], [9.083, 8.366, 5.179], [3.126, 1.822, 4.297], [10.129, 1.786, 7.546], [10.413, 3.653, 3.009], [4.206, 0.862, 7.819], [3.188, 7.729, 5.571], [3.285, 3.585, 6.644], [0.502, 7.427, 6.159], [10.971, 0.916, 1.676], [3.161, 1.274, 1.883], [3.328, 6.999, 1.752], [4.549, 8.94, 3.776], [2.054, 9.352, 3.369], [3.989, 10.038, 1.578], [5.594, 7.359, 6.45], [5.122, 4.821, 7.725], [5.402, 3.31, 3.392], [3.697, 10.839, 5.499], [4.904, 8.078, 11.087], [1.138, 9.763, 7.487], [0.24, 4.117, 5.765], [6.836, 9.367, 5.006], [6.092, 4.881, 5.526], [6.844, 9.407, 1.755], [0.085, 0.051, 9.925], [4.175, 2.961, 9.437], [8.243, 3.54, 6.079], [2.164, 4.081, 2.727], [8.734, 10.78, 6.413], [9.976, 2.104, 4.895], [7.213, 1.878, 7.521], [10.232, 4.125, 8.335], [1.521, 6.529, 3.684], [10.426, 2.684, 10.765], [10.216, 6.022, 3.82], [5.408, 0.487, 3.411], [5.845, 0.795, 0.447], [3.702, 9.026, 7.751], [8.867, 5.235, 10.596], [7.589, 4.452, 8.547], [9.201, 8.252, 2.212], [10.611, 8.783, 10.869], [7.066, 7.11, 3.581], [3.007, 6.178, 7.524], [7.706, 1.537, 4.498]], "Ta": [[6.287, 5.473, 3.532], [3.377, 1.727, 6.239], [5.413, 9.856, 0.481], [4.484, 6.317, 0.409], [3.339, 4.444, 8.686], [9.167, 3.611, 9.746], [3.601, 2.955, 2.645], [4.464, 5.986, 6.15], [7.57, 6.276, 9.539], [2.941, 7.74, 3.488], [8.705, 1.455, 6.338]]}}, "structure_relaxed_by_dft": {"cubic_cell_side_angstrom": 11.073, "positions_angstrom": {"Ge": [[10.053, 6.914, 5.32], [7.624, 1.107, 0.297], [0.416, 1.357, 11.06], [6.171, 1.769, 4.062]], "Hf": [[4.843, 9.16, 5.657], [9.602, 1.45, 3.021], [3.542, 10.836, 3.261], [3.945, 1.766, 10.844], [7.871, 8.966, 6.865]], "Nb": [[9.236, 4.198, 4.816], [8.907, 8.811, 0.514], [1.844, 8.019, 7.228], [11.073, 9.429, 9.062], [6.166, 3.58, 7.05], [4.707, 10.287, 8.55], [0.25, 3.171, 7.004], [0.481, 5.065, 2.805], [7.863, 9.074, 3.434]], "O": [[6.16, 9.818, 9.712], [1.69, 3.687, 8.263], [7.809, 4.446, 3.603], [5.465, 2.021, 5.661], [4.272, 5.998, 4.133], [2.014, 1.861, 10.653], [6.077, 9.975, 7.193], [5.597, 5.577, 1.779], [8.954, 10.567, 3.356], [7.886, 7.584, 10.693], [7.618, 7.297, 8.008], [1.145, 7.761, 8.929], [0.296, 5.475, 1.164], [3.943, 10.821, 10.23], [9.48, 9.156, 8.272], [3.178, 5.518, 10.178], [4.088, 3.562, 0.873], [9.065, 5.668, 6.074], [5.884, 5.736, 10.261], [1.621, 1.801, 6.513], [7.869, 2.233, 10.095], [8.161, 1.822, 1.797], [8.529, 10.665, 0.101], [9.028, 8.329, 5.211], [3.19, 1.778, 4.174], [9.743, 2.033, 7.892], [10.268, 3.482, 3.184], [4.099, 0.828, 7.78], [3.15, 7.748, 5.544], [3.88, 3.478, 6.72], [0.43, 7.346, 6.173], [11.008, 1.026, 1.647], [3.337, 1.317, 1.785], [3.231, 6.937, 1.733], [4.517, 8.879, 3.713], [2.039, 9.377, 3.327], [3.933, 9.952, 1.496], [5.611, 7.39, 6.347], [5.142, 5.161, 7.827], [5.449, 3.252, 3.288], [3.65, 10.785, 5.433], [4.862, 7.979, 11.046], [1.077, 9.729, 7.418], [0.251, 4.341, 5.62], [6.823, 9.399, 4.991], [5.903, 4.842, 5.506], [6.864, 9.349, 1.737], [0.152, 0.037, 9.899], [4.374, 3.035, 9.336], [7.871, 3.492, 6.081], [2.124, 4.029, 2.914], [8.653, 10.796, 6.517], [9.99, 2.27, 5.4], [6.919, 1.857, 7.636], [10.35, 4.361, 8.168], [1.392, 6.569, 3.684], [10.502, 2.727, 10.58], [10.015, 5.938, 3.838], [5.525, 0.354, 3.341], [5.884, 0.779, 0.431], [3.677, 8.941, 7.722], [8.883, 5.14, 10.339], [7.473, 4.323, 8.429], [9.161, 8.164, 2.241], [10.568, 8.66, 10.827], [7.008, 7.118, 3.642], [2.876, 6.085, 7.384], [7.873, 1.617, 4.437]], "Ta": [[6.208, 5.495, 3.543], [3.441, 1.616, 6.132], [5.422, 9.759, 0.468], [4.406, 6.209, 0.398], [3.337, 4.445, 8.606], [9.218, 3.502, 9.462], [3.623, 3.004, 2.602], [4.395, 6.06, 6.118], [7.474, 6.093, 9.427], [2.865, 7.71, 3.436], [8.457, 1.527, 6.542]]}}, "run_times": ["melt and quench on the learned potential PET-MAD-S 1.6 (with VASP's single points, to correct its pressure), 6 runs (97 to 101 atoms): 11,415 to 12,175 s each on 4 vCPUs (AMD EPYC).", "r²SCAN+rVV10 relaxation in VASP, 6 runs (97 to 101 atoms): 1,094 to 3,963 s each on 16 vCPUs (AMD EPYC, Intel Xeon).", "r²SCAN response to a field in VASP, 4 runs (97 to 101 atoms): 2,271 to 6,665 s each on 16 vCPUs (AMD EPYC).", "r²SCAN+rVV10 force constants in VASP, 4 runs (97 to 101 atoms): 995 to 1,777 s each on 16 vCPUs (AMD EPYC).", "r²SCAN+rVV10 elastic constants in VASP, 3 runs (97 to 101 atoms): 1,827 to 2,662 s each on 16 vCPUs (AMD EPYC, Intel Xeon).", "HSE06 levels in VASP, 4 runs (97 to 101 atoms): 282 to 390 s each on 16 vCPUs (AMD EPYC, Intel Xeon).", "r²SCAN optical spectrum in VASP, 4 runs (97 to 101 atoms): 1,076 to 1,115 s each on 16 vCPUs (AMD EPYC).", "r²SCAN+rVV10 elastic constants in VASP, with no result, 3 runs: 2,156 to 2,669 s each on 16 vCPUs (AMD EPYC)."]}